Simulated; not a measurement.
{"formula": "SrRu2O6", "space_group": "P-31m", "property": "barrier to an ion's migration", "of": {"ion": "Sr", "charge": 2, "mechanism": "vacancy", "path": "the easiest that leads in all three directions"}, "method": {"name": "r²SCAN in a supercell, on paths from nudged elastic bands in the learned potential PET-OMat", "program": "The DFT code, with UPET 0.3.1 and ASE 3.30 for the paths"}, "notes": ["The barrier is the least energy, above the lowest form of one isolated vacancy, at which the hops that were found join into one network in three directions. The energy to make the vacancy, its binding to other defects, and zero-point motion are left out.", "The supercell has 54 atoms and repeats every 9.0 Å, with the crystal's lattice held. The vacancy is made by removing Sr²⁺, against a uniform background charge, so no polaron goes with it.", "The potential's own values and the size corrections come from structures that the learned potential PET-OMat relaxed and DFT didn't. The potential was trained on PBE, and has no notion of charge.", "Each energy has its own size correction, for the strain between the defect and its periodic copies, which the potential finds in a cell of 324 atoms. By a sum over point charges, the charge's interaction with its copies makes the barrier too high by about 2.5 eV divided by the static permittivity, which wasn't calculated.", "The search follows a limited number of forms and hops, and can miss a lower path.", "Fixed settings of the search for hops, unless a run says otherwise: BFGS relaxes the defect's forms to 0.015 eV/Å or for 150 steps, whichever comes first. A band starts with 5 to 9 images between its ends, and has springs of 1 eV/Å² and the improved tangent. FIRE moves it to 0.3 eV/Å or for 25 steps, and then, with its top image climbing and looser limits for the others, to 0.04 eV/Å or for 80 steps. A band that passes a resting place is split there. A top image that hasn't settled is then moved on its own, by BFGS. A hop is given up if its ends relax to other places, if over 0.12 eV/Å is left on its top image, or if an atom jumps over 2.2 Å between images. In a larger cell BFGS relaxes each form and saddle to 0.01 eV/Å or for 110 steps, with a saddle kept from moving along its band. Any band still running 120 minutes into the search is stopped, and so is any relaxation at 180 minutes.", "Fixed settings of DFT's correction of a hop: it takes up to 10 quasi-Newton steps, which start from the potential's force constants and move no atom over 0.2 Å. They end once the next is predicted to change the energy by under 0.02 eV, or 0.06 after the last that is allowed, and that change is added. A saddle whose first forces reach 0.15 eV/Å (rms) is also tested by a step off it, if any step is left.", "The remaining notes are on the crystal's structure and ground state.", "r²SCAN can choose the wrong magnetic order, or give one to a crystal that really has none."], "caution": "Some of these results are doubtful; see the notes after them.", "values": {"barrier_in_all_three_directions_eV": 3.32, "hops_calculated_in_DFT": [{"between": "two Sr sites", "length_Å": 5.25, "direction": "along c", "saddle_above_the_lowest_form_eV": 3.32}], "neighbours_of_the_moving_ion": {"at_the_limiting_saddle": "6 O at 2.34 Å and 6 Ru at 3.07 Å", "nearest_other_atom_there": "O at 3.44 Å", "nearest_O_there_had_they_not_moved": "2.24 Å", "nearest_O_when_it_is_on_its_lattice_site": "6 at 2.53 Å"}, "size_correction_in_the_barrier_eV": -0.27, "by_the_learned_potential_alone": {"barrier_in_all_three_directions_eV": 2.61, "energies_along_the_limiting_hop_without_size_correction_eV": [0.0, 0.43, 1.37, 2.08, 2.65, 2.89, 2.59, 1.99, 1.27, 0.37, 0.0], "limiting_hop_bows_by_Å": 0.0}}, "structure": {"cell": {"a": 5.216, "c": 5.255}, "sites": [["Sr", "1a", 0, 0, 0], ["Ru", "2d", "1/3", "2/3", 0.5], ["O", "6k", 0.379, 0, 0.2999]], "relaxed_in": "r²SCAN", "starting_structure": "a calculated one from the Materials Project"}, "ground_state": {"method": "r²SCAN", "program": "dft", "energy_above_hull_meV_per_atom": 0, "magnetic_order": "antiferromagnetic"}, "notes_on_the_results": {"notes": ["The path also needs 1 other kind of hop, with a lower saddle, which this calculation left to the potential.", "The supercell's net moment is 0.0 μB with the vacancy at rest, and 0.0 at the saddle. Each was started from one pattern of spins, and other states of the spins or orbitals, which weren't searched, could shift the barrier.", "On the potential's vacancy and saddle, r²SCAN found forces of 0.28 eV/Å (rms). Relaxing them in r²SCAN moved atoms by up to 0.07 Å. That took 1 step for the vacancy and 3 steps for the saddle.", "The easiest path, which crosses the crystal in the ab plane, takes 2.14 eV, by a calculation that rests partly on structures which only the potential relaxed.", "To the potential this lattice is squeezed, with a mean pressure of 3.5 GPa, which can shift its own values. PET-OMat takes no spins as input, and learned mostly from parallel ones.", "In the supercell the potential has 2.01 eV for the saddle that limits its own easiest path, and on the same structures, with no atom moved, a second potential, MACE-MPA-0, has 1.83 eV.", "The remaining notes are on the crystal's structure and ground state.", "Without a U, the gap in r²SCAN of a compound with moments on an open d shell can be several times too narrow.", "The ground state leaves out spin–orbit coupling, which is strong on Ru, and can change or remove the moments, and with them the order and any gap."]}, "run_times": {"this_property": ["The learned potential PET-OMat, relaxations and nudged elastic bands for a vacancy's hops (53 atoms, at least 2 paths, minima and saddles relaxed again with 323 atoms): 2.8 min on 16 vCPUs (AMD EPYC).", "The learned potential PET-OMat, finite-difference Hessian to precondition DFT's steps, 2 runs (53 atoms): 29 to 37 s each on 4 vCPUs (AMD EPYC).", "r²SCAN single point, 7 runs (53 atoms, 1 k-point, spin-polarised, charged cell): 19 to 51 s each on 4 vCPUs (AMD EPYC), summing to 3.3 min.", "Together these used 62 vCPU-minutes."]}}